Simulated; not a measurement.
{"formula": "Sb2O3", "space_group": "Pccn", "property": "point defect", "of": {"defect": "interstitial Sb"}, "method": {"name": "r²SCAN supercell at one k-point, searched from several starting structures in PBEsol, corrected for its size, and set against HSE06's band edges", "program": "VASP 6.6.1, with our DFT code for the band edges and the permittivity, and pydefect 0.10.1 for the correction", "known_error": "This sort of defect wasn't checked systematically, but donors' levels deeper than 0.1 eV were 0.4 eV from measured ones on average, and anion vacancies' 0.6 eV; formation energies were 0.5 eV off for Schottky and Frenkel pairs, nearly all in halides, and a like calculation of neutral oxygen vacancies was 0.8 eV off."}, "notes": ["Charges from +3 to −1 were calculated, in a supercell of 80 atoms whose images lie 10.9 Å apart. There, at one mean-value k-point, away from Γ, VASP relaxed 22 defect structures with PBEsol, and then, with r²SCAN, the best at each charge that the defect held. A relaxation stops, often at its first step in the second functional, once it is predicted to gain under 4 meV more in the first or 8 meV in the second, and that gain is counted. One that runs out of steps may have up to 50 meV left. The size correction (after Kumagai and Oba) uses a static permittivity taken as 13 to over 200 by axis. In our DFT code's perturbation theory with r²SCAN a polar vibration is too near zero in frequency to fix the permittivity, and that vibration is taken as real and very soft.", "The remaining notes are on the crystal's structure and ground state.", "The gap in r²SCAN is typically 20 to 30% too narrow, by our tests."], "caution": "Some of these results are doubtful; see the notes after them.", "values": {"host_band_gap_eV": 3.19, "stable_charges": null, "transition_levels": [{"charges": "+3/+1", "above_valence_band_eV": 1.9, "below_conduction_band_eV": 1.29}, {"charges": "+1/-1", "above_valence_band_eV": 2.19, "below_conduction_band_eV": 1.0}], "formation_energy_with_fermi_level_at_valence_band_top_eV": {"+3": -2.49, "+2": -0.11, "+1": 1.31, "0": 4.0, "-1": 5.7}, "formation_energy_with_fermi_level_in_mid_gap_eV": 2.3, "growth_for_these_energies": {"favours_the_defect": "most", "chemical_potentials_from_elements_at_0_K_eV": {"Sb": 0.0}, "in_equilibrium_with": ["elemental Sb"]}, "opposite_growth": {"chemical_potentials_from_elements_at_0_K_eV": {"Sb": -0.55}, "in_equilibrium_with": ["solid SbO₂ from the Materials Project"], "adds_to_formation_energy_eV": 0.55}, "capture_of_a_carrier": {"charge_before": -1, "captures": "hole", "zero_phonon_line_eV": 1.7, "relaxation_energy_eV": 1.11, "mean_phonon_energy_meV": null, "huang_rhys_factor": null, "classical_barrier_to_nonradiative_capture_eV": null, "emission_peak_if_radiative_eV": 0.59, "emission_width_at_300_K_eV": 0.58}}, "structure": {"cell": {"a": 5.029, "b": 12.519, "c": 5.438}, "sites": [["Sb", "8e", 0.0465, 0.1274, 0.1786], ["O", "4c", 0.25, 0.25, 0.5247], ["O", "8e", 0.152, 0.0592, 0.8567]], "relaxed_in": "r²SCAN", "starting_structure": "a measured one from the Crystallography Open Database"}, "ground_state": {"method": "r²SCAN", "program": "our DFT code", "energy_above_hull_meV_per_atom": 0, "magnetic_order": "none"}, "notes_on_the_results": {"notes": ["Aligned by the mean electrostatic potential, HSE06's valence-band top lies 0.38 eV below r²SCAN's, and its conduction-band bottom 0.20 eV above r²SCAN's, whose gap is 2.61 eV with the supercell's settings. These values leave out spin–orbit coupling, which hardly changes the ground state's gap. Unless it is said below, a deep level stays put while those edges move, so its depth changes by that edge's shift.", "The level (+3/+1) takes more than one electron at once (negative U), and there the charge +2 lies 0.48 eV higher. The level (+1/−1) takes more than one electron at once (negative U), and there the charge 0 lies 0.50 eV higher.", "At a charge of +3, it has 3 O at 2.00 to 2.03 Å, and one O atom has moved 1.1 Å away from it. At a charge of +1, it has 2 O at 2.00 Å, and one Sb atom has moved 1.4 Å away from it. At a charge of −1, it has 1 O at 2.01 Å, and one O atom has moved 2.3 Å off its site.", "At a charge of −1 the defect can capture a hole from the valence-band top, which frees 1.70 eV. The atoms then rearrange, by 47.4 amu^½ Å in mass-weighted distance, and give 1.11 eV to phonons, so the emission peaks at 0.59 eV. Of that relaxation, 0.30 eV is the correction for the cell's size, mostly for the ions' polarisation beyond it. The motion and its forces are only those within the cell. An atom moves by 1.5 Å or more, so that distance is too long if a like site lies nearer. By the forces that set off that motion, the phonons' mean energy is 22 meV, and so the Huang–Rhys factor is 51. That makes the band 0.36 eV wide at half its height in the cold, and 0.58 eV at 300 K. The two states' parabolas cross 0.08 eV up, which is the classical barrier to capture without light. Any error in HSE06's gap passes into these energies. This capture is at the level (0/−1), 1.70 eV above the valence-band top and 1.50 eV below the conduction-band bottom. That isn't among the levels above, since the state at a charge of 0 misses being stable by 0.50 eV where it comes nearest. In that state, with one unpaired electron, it has 2 O at 2.00 to 2.04 Å, and one Sb atom has moved 1.5 Å away from it. One pair of parabolas doesn't describe so long a move, so the phonons' energy, the Huang–Rhys factor and the barrier can't be trusted. In our tests in GaN, this method's emission peaks were 0.15 to 0.9 eV too low.", "The search stops at a charge of +3, though the defect has more electrons to lose. So a level may be missing, and the formation energy too high where the Fermi level is low.", "A separate search, for the crystal's doping limits, found this defect lower, with a formation energy at the valence-band top of −4.03 eV at a charge of +5 and −2.98 eV at +4. So which charges are stable isn't settled, nor is any level or energy that this undercuts.", "These numbers aren't settled, and are only for information. The charges that came out stable are +3, +1 and −1.", "O₂ is taken as no richer than at 1000 K and 1 bar, and all else is at 0 K. With the Fermi level less than 0.83 eV above the valence-band top its energy is below zero, so it would form until it had pushed the Fermi level back.", "Each charge's spin was chosen at a k-point that splits degenerate levels, and in PBEsol unless another came close there, so a higher one may be the true one. Only its likeliest places were calculated, so a lower one may have been missed. Only the nearest neighbours are listed, so longer bonds may be left out. HSE06 often makes so wide a gap too narrow, by a few tenths of an eV or, in the widest, by over 2 eV, so levels may lie further from one edge or both than is given, and one just inside the true gap may be missed. The edges' error also passes into the formation energies of charged states, and of those with a shallow or localised carrier.", "Another form of this crystal is 2 meV per atom lower, so this one may be unstable to a distortion that this supercell can't hold.", "The remaining notes are on the crystal's structure and ground state.", "The crystal's relaxation moved far from the starting structure."]}, "run_times": {"this_property": ["Our DFT code, r²SCAN single point, 2 runs (20 atoms): 8 s (36 k-points) and 15 s (120 k-points) on 4 vCPUs (AMD EPYC).", "Our DFT code, HSE06 single point (20 atoms, 36 k-points): 53 s on 16 vCPUs (AMD EPYC).", "Our DFT code, r²SCAN single point with band energies (20 atoms, 64 k-points, bands at 4 k-points): 12 s on 4 vCPUs (AMD EPYC).", "Our DFT code, r²SCAN DFPT Γ-point phonons, permittivity and Born charges with their ground state (20 atoms, 48 k-points, further k-points of its own for the field's response): 69 s on 16 vCPUs (AMD EPYC).", "Our DFT code, r²SCAN DFPT Γ-point phonons with their ground state (20 atoms, 160 k-points): 1.7 min on 16 vCPUs (AMD EPYC).", "pydefect, finite-size charge corrections, 26 runs: 3 to 5 s each on 4 vCPUs (AMD EPYC), summing to 1.8 min.", "Its runs, timed or not, include those on the perfect crystal, and any on an element, but not those behind its hull of competing phases."]}}